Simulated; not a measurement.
{"formula": "Ag6Ga3Al2", "space_group": "R-3m", "property": "plasma frequency and Fermi velocity", "method": {"name": "r²SCAN", "program": "The DFT code and BoltzTraP2 26.3.1", "known_error": "In our tests on 28 metals, its plasma frequencies missed the measured ones by 13% in the median and were mostly too high, most of all in the magnets Fe and FeSn, at 1.7 and 2.6 times the measured."}, "notes": ["BoltzTraP2 interpolated the bands from 2312 irreducible k-points. The sums over the Fermi surface are at 300 K, without spin–orbit coupling. The plasma frequency is Drude's, unscreened. All electrons are taken to have one mean free path λ, which isn't calculated. Correlations that make electrons heavier are left out."], "values": {"plasma_frequency_eV": 7.63, "rms_fermi_velocity_1e5_m_per_s": 10.9, "resistivity_times_mean_free_path_1e-16_ohm_m2": 9.66, "lowest_plasma_frequency_eV": 6.28, "highest_plasma_frequency_eV": 8.22, "resistivity_times_mean_free_path_along_best_axis_1e-16_ohm_m2": 8.19, "resistivity_times_mean_free_path_along_worst_axis_1e-16_ohm_m2": 15.1}, "structure": {"cell": {"a": 2.938, "c": 74.219}, "sites": [["Ag", "6c", 0, 0, 0.0915], ["Ag", "6c", 0, 0, 0.1828], ["Ag", "6c", 0, 0, 0.3638], ["Ga", "3a", 0, 0, 0], ["Ga", "6c", 0, 0, 0.2725], ["Al", "6c", 0, 0, 0.4545]], "relaxed_in": "r²SCAN", "starting_structure": "a calculated one from the Alexandria database"}, "ground_state": {"method": "r²SCAN", "program": "dft", "energy_above_hull_meV_per_atom": 65, "magnetic_order": "none"}, "notes_on_the_results": {"notes": ["The plasma frequency is 8.22 eV in the ab plane and 6.28 along c, with a root mean square of 7.63. On their own k-mesh, these sums have 0.31 states per eV and atom at the Fermi level.", "The resistivity times λ is 8.19 × 10⁻¹⁶ Ω m² in the ab plane and 15.1 along c, with a harmonic mean of 9.66."]}, "run_times": {"this_property": ["r²SCAN single point with band energies, 11 runs (11 atoms, 361 k-points): from 6 s (bands at 120 k-points) to 86 s (bands at 771 k-points) on 16 vCPUs, summing to 5.6 min.", "BoltzTraP2, band interpolation and Boltzmann transport, 5 runs (11 atoms): from 16 s (7 bands, 60 irreducible k-points) to 54 s (10 bands, 2,312 irreducible k-points) on 4 vCPUs (AMD EPYC), summing to 2.3 min.", "Together these used 99 vCPU-minutes."]}}